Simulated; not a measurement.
{"formula": "La2Ni4PdSb3", "space_group": "P-4m2", "property": "plasma frequency and Fermi velocity", "method": {"name": "r²SCAN", "program": "The DFT code and BoltzTraP2 26.3.1", "known_error": "In our tests on 28 metals, its plasma frequencies missed the measured ones by 13% in the median and were mostly too high, most of all in the magnets Fe and FeSn, at 1.7 and 2.6 times the measured."}, "notes": ["BoltzTraP2 interpolated the bands from 660 irreducible k-points. The sums over the Fermi surface are at 300 K, without spin–orbit coupling. The plasma frequency is Drude's, unscreened. All electrons are taken to have one mean free path λ, which isn't calculated. Correlations that make electrons heavier are left out."], "values": {"plasma_frequency_eV": 3.02, "rms_fermi_velocity_1e5_m_per_s": 3.21, "resistivity_times_mean_free_path_1e-16_ohm_m2": 18.9, "lowest_plasma_frequency_eV": 1.69, "highest_plasma_frequency_eV": 3.5, "resistivity_times_mean_free_path_along_best_axis_1e-16_ohm_m2": 14.5, "resistivity_times_mean_free_path_along_worst_axis_1e-16_ohm_m2": 48.1}, "structure": {"cell": {"a": 4.371, "c": 10.164}, "sites": [["La", "2g", 0, 0.5, 0.2505], ["Ni", "1a", 0, 0, 0], ["Ni", "1b", 0.5, 0.5, 0], ["Ni", "2g", 0, 0.5, 0.6269], ["Pd", "1c", 0.5, 0.5, 0.5], ["Sb", "1d", 0, 0, 0.5], ["Sb", "2g", 0, 0.5, 0.8723]], "relaxed_in": "r²SCAN", "starting_structure": "a calculated one from the Alexandria database"}, "ground_state": {"method": "r²SCAN", "program": "dft", "energy_above_hull_meV_per_atom": 45, "magnetic_order": "none"}, "notes_on_the_results": {"notes": ["The plasma frequency is 3.50 eV in the ab plane and 1.69 along c, with a root mean square of 3.02. On their own k-mesh, these sums have 0.66 states per eV and atom at the Fermi level.", "The resistivity times λ is 14.5 × 10⁻¹⁶ Ω m² in the ab plane and 48.1 along c, with a harmonic mean of 18.9."]}, "run_times": {"this_property": ["r²SCAN single point with band energies (10 atoms, 256 k-points, bands at 50 k-points): 39 s on 4 vCPUs (AMD EPYC).", "r²SCAN single point with band energies, 6 runs (10 atoms, 256 k-points): from 17 s (bands at 115 k-points) to 41 s (bands at 660 k-points) on 16 vCPUs (AMD EPYC), summing to 3.1 min.", "BoltzTraP2, band interpolation and Boltzmann transport, 4 runs (10 atoms, 7 bands): from 4 s (50 irreducible k-points) to 11 s (660 irreducible k-points) on 4 vCPUs (Intel Xeon), summing to 24 s.", "Together these used 55 vCPU-minutes."]}}